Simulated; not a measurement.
{"formula": "YScZn10", "space_group": "Pmmm", "property": "plasma frequency and Fermi velocity", "method": {"name": "r²SCAN", "program": "The DFT code and BoltzTraP2 26.3.1", "known_error": "In our tests on 28 metals, its plasma frequencies missed the measured ones by 13% in the median and were mostly too high, most of all in the magnets Fe and FeSn, at 1.7 and 2.6 times the measured."}, "notes": ["BoltzTraP2 interpolated the bands from 3432 irreducible k-points. The sums over the Fermi surface are at 300 K, without spin–orbit coupling. The plasma frequency is Drude's, unscreened. All electrons are taken to have one mean free path λ, which isn't calculated. Correlations that make electrons heavier are left out."], "values": {"plasma_frequency_eV": 4.95, "rms_fermi_velocity_1e5_m_per_s": 6.97, "resistivity_times_mean_free_path_1e-16_ohm_m2": 14.7, "lowest_plasma_frequency_eV": 4.61, "highest_plasma_frequency_eV": 5.54, "resistivity_times_mean_free_path_along_best_axis_1e-16_ohm_m2": 12.6, "resistivity_times_mean_free_path_along_worst_axis_1e-16_ohm_m2": 16.1}, "structure": {"cell": {"a": 4.126, "b": 5.199, "c": 8.997}, "sites": [["Y", "1a", 0, 0, 0], ["Sc", "1g", 0, 0.5, 0.5], ["Zn", "1d", 0.5, 0, 0.5], ["Zn", "1f", 0.5, 0.5, 0], ["Zn", "2q", 0, 0, 0.3403], ["Zn", "2r", 0, 0.5, 0.1747], ["Zn", "4v", 0.5, 0.2508, 0.2529]], "relaxed_in": "r²SCAN", "starting_structure": "a calculated one from the Alexandria database"}, "ground_state": {"method": "r²SCAN", "program": "dft", "energy_above_hull_meV_per_atom": 24, "magnetic_order": "none"}, "notes_on_the_results": {"notes": ["The plasma frequency is 5.54 eV along a, 4.65 along b and 4.61 along c, with a root mean square of 4.95. On their own k-mesh, these sums have 0.31 states per eV and atom at the Fermi level.", "The resistivity times λ is 12.6 × 10⁻¹⁶ Ω m² along a, 16.0 along b and 16.1 along c, with a harmonic mean of 14.7."]}, "run_times": {"this_property": ["r²SCAN single point with band energies, 10 runs (12 atoms, 252 k-points): from 7 s (bands at 195 k-points) to 42 s (bands at 1,716 k-points) on 16 vCPUs, summing to 3.8 min.", "BoltzTraP2, band interpolation and Boltzmann transport, 4 runs (12 atoms): from 6 s (6 bands, 80 irreducible k-points) to 14 s (7 bands, 1,260 irreducible k-points) on 4 vCPUs, summing to 36 s.", "BoltzTraP2, band interpolation and Boltzmann transport (12 atoms, 7 bands, 3,432 irreducible k-points): 45 s on 32 vCPUs (AMD EPYC).", "Together these used 87 vCPU-minutes."]}}